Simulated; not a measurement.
{"formula": "NaTi8O13", "space_group": "P1", "property": "altermagnetism and spin splitting", "method": {"name": "r²SCAN+U (U = 1.4 eV on Ti)", "program": "dft", "known_error": "Its classing of a given order agreed with a second analysis for all 137 antiferromagnets in our tests, so it is as sure as the calculated order and structure."}, "notes": ["In the calculated order, spins are parallel out to 2.91 Å, and opposed in all of the Ti4–Ti8 pairs at 2.95 Å and in all of the Ti6–Ti7 pairs at 2.98 Å. An element's sites are numbered as they come in the structure. The real crystal's pattern can be another.", "The remaining notes are on the crystal's structure and ground state.", "r²SCAN+U can choose the wrong magnetic order, or give one to a crystal that really has none.", "A U can give moments to a compound with one d electron that really has none, as it does the metal SrVO₃, and VO₂, whose ions really pair.", "With a U, an order of the d orbitals can distort a crystal far more than it really does."], "caution": "The crystal's structure or ground state is in some doubt; see the notes after the results.", "values": {"is_altermagnet": false, "largest_spin_moment_within_a_sphere_μB": 0.65}, "structure": {"cell": {"a": 6.502, "b": 6.518, "c": 6.606, "alpha": 74.38, "beta": 74.8, "gamma": 75.14}, "sites": [["Na", "1a", 0, 0, 0], ["Ti", "1a", 0.2569, 0.4062, 0.5875], ["Ti", "1a", 0.322, 0.2176, 0.1708], ["Ti", "1a", 0.452, 0.8091, 0.5172], ["Ti", "1a", 0.5265, 0.6293, 0.1263], ["Ti", "1a", 0.6407, 0.348, 0.7806], ["Ti", "1a", 0.7279, 0.1621, 0.405], ["Ti", "1a", 0.862, 0.7533, 0.7167], ["Ti", "1a", 0.9129, 0.5435, 0.3129], ["O", "1a", 0.0118, 0.2222, 0.2719], ["O", "1a", 0.1798, 0.7167, 0.628], ["O", "1a", 0.237, 0.5143, 0.2531], ["O", "1a", 0.3227, 0.2879, 0.8847], ["O", "1a", 0.4003, 0.1329, 0.4943], ["O", "1a", 0.4043, 0.9082, 0.2034], ["O", "1a", 0.5555, 0.6731, 0.8073], ["O", "1a", 0.5822, 0.4869, 0.4549], ["O", "1a", 0.6233, 0.2917, 0.1038], ["O", "1a", 0.7711, 0.069, 0.7204], ["O", "1a", 0.7762, 0.8409, 0.4141], ["O", "1a", 0.8447, 0.673, 0.0411], ["O", "1a", 0.9404, 0.4415, 0.6398]], "relaxed_in": "r²SCAN+U (U = 1.4 eV on Ti)", "starting_structure": "a calculated one from the Materials Project"}, "ground_state": {"method": "r²SCAN+U", "program": "dft", "energy_above_hull_meV_per_atom": 39, "magnetic_order": "antiferromagnetic"}, "notes_on_the_results": {"notes": ["It isn't an altermagnet, since a translation takes one spin's atoms to the other's, which makes the two spins' bands the same at every k-point. None of the orders that were searched is one.", "The remaining notes are on the crystal's structure and ground state.", "The crystal's relaxation began in space group R-3 with 22 atoms in the primitive cell, and didn't keep that symmetry.", "Against the structure on which the magnetic orders were first compared, the lowest one's relaxation strains the crystal by up to 1.8% and shifts atoms by up to 0.56 Å."]}}